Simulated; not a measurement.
{"formula": "AgCuCdSiS4", "space_group": "I-4", "property": "Raman spectrum", "method": {"name": "harmonic modes at Γ, from force constants, Born charges and Raman tensors by perturbation theory in r²SCAN, with Placzek's formula for a powder's areas at 532 nm and 300 K, off resonance", "program": "The DFT code, with our own scripts for the modes, their symmetries and their areas", "known_error": "In our tests on 40 insulators, half of 110 measured Raman lines were met within 1.4%, and nine in ten within 7%; the line of largest area was the one that is measured strongest in 8 of 10 crystals (whose spectra we took from memory), and no efficiency was set against a measured one."}, "notes": ["Strongest means of largest area. Widths aren't calculated, and a narrow line may stand taller.", "Only a few kinds of bond are examined in naming a mode's motion, so it may also stretch others.", "The remaining notes are on the crystal's structure and ground state.", "r²SCAN puts Cu's and Ag's filled d levels too high, so such a compound's gap is typically 0.6 to 1.1 eV too narrow, and can close."], "caution": "Some of these results are doubtful; see the notes after them.", "values": {"lines_allowed_by_symmetry": 15, "strongest_line_cm-1": 384, "strongest_line_percent_of_area": 28, "strongest_line_efficiency_1e-9_per_cm_per_sr": 1300, "total_efficiency_1e-9_per_cm_per_sr": 4600, "lines": [{"frequency_cm-1": 46, "symmetry": "E", "area_percent_of_strongest": null, "kinetic_energy_and_motion": "Cd 41%, Ag 37%"}, {"frequency_cm-1": 59, "symmetry": "B", "area_percent_of_strongest": 5, "kinetic_energy_and_motion": "Ag 62%, Cu 22%"}, {"frequency_cm-1": 83, "symmetry": "B", "area_percent_of_strongest": 11, "kinetic_energy_and_motion": "Cd 61%, Cu 20%"}, {"frequency_cm-1": 94, "symmetry": "E", "area_percent_of_strongest": 6, "kinetic_energy_and_motion": "Cu 56%, Ag 27%"}, {"frequency_cm-1": 160, "symmetry": "B", "area_percent_of_strongest": 15, "kinetic_energy_and_motion": "S 41%, Cu 36%"}, {"frequency_cm-1": 172, "symmetry": "E", "area_percent_of_strongest": 16, "kinetic_energy_and_motion": "S 44%, Cd 18%, Cu 16%"}, {"frequency_cm-1": 245, "symmetry": "E", "area_percent_of_strongest": 18, "kinetic_energy_and_motion": "S 84%"}, {"frequency_cm-1": 258, "symmetry": "A", "area_percent_of_strongest": 2, "kinetic_energy_and_motion": "S 100%"}, {"frequency_cm-1": 279, "symmetry": "E", "area_percent_of_strongest": 95, "kinetic_energy_and_motion": "S 81%"}, {"frequency_cm-1": 284, "symmetry": "A", "area_percent_of_strongest": 67, "kinetic_energy_and_motion": "S 100%"}, {"frequency_cm-1": 289, "symmetry": "B", "area_percent_of_strongest": 15, "kinetic_energy_and_motion": "S 84%"}, {"frequency_cm-1": 304, "symmetry": "B", "area_percent_of_strongest": 6, "kinetic_energy_and_motion": "S 91%"}, {"frequency_cm-1": 384, "symmetry": "A", "area_percent_of_strongest": 100, "kinetic_energy_and_motion": "S 100%"}, {"frequency_cm-1": 476, "symmetry": "E", "area_percent_of_strongest": 2, "kinetic_energy_and_motion": "Si 61%, S 39%; stretches Si–S"}, {"frequency_cm-1": 497, "symmetry": "B", "area_percent_of_strongest": "<1", "kinetic_energy_and_motion": "Si 64%, S 36%; stretches Si–S"}], "optical_modes_by_where_symmetry_allows_them": {"Raman": "3A", "Raman and infrared": "6B + 6E"}, "mean_electronic_permittivity": 6.46}, "structure": {"cell": {"a": 5.555, "c": 10.663}, "sites": [["Ag", "2a", 0, 0, 0], ["Cu", "2b", 0, 0, 0.5], ["Cd", "2c", 0, 0.5, 0.25], ["Si", "2d", 0, 0.5, 0.75], ["S", "8g", 0.1992, 0.2644, 0.6291]], "relaxed_in": "r²SCAN", "starting_structure": "a calculated one from the Open Quantum Materials Database"}, "ground_state": {"method": "r²SCAN", "program": "dft", "energy_above_hull_meV_per_atom": 11, "magnetic_order": "none"}, "notes_on_the_results": {"notes": ["Its lines under 50 cm⁻¹ aren't counted among the strongest, in the shares or in the efficiencies. They lie close to the laser's own line, and their areas go nearly as the inverse square of an unsure frequency. As calculated, and in percent of the strongest line above 50 cm⁻¹, the area is 6 at 46 cm⁻¹.", "The line at 279 cm⁻¹ is 95% as strong as the strongest, so a small error could make them change places.", "In the vibration at 384 cm⁻¹, with the largest move of an atom taken as 0.1 Å, the first-order changes of length include +0.10 Å for Si–S (2.14 Å long), −0.06 Å for Cu–S (2.30 Å long), −0.03 Å for Ag–S (2.53 Å long) and −0.04 Å for Cd–S (2.57 Å long).", "With a least direct gap of only 1.27 eV in r²SCAN, the Raman strengths are rough, and in our test a gap of 1.2 eV gave ZnO the wrong strongest line. They grow fast as a gap narrows, so any error in the gap shows in them, and a laser of 2.33 eV that is near the real gap, or above it, gives other strengths, by resonance.", "Polar modes are given at their transverse frequencies, with only the Raman area that is scattered within about 15 cm⁻¹ of those. Their longitudinal and oblique waves scatter at other frequencies, up to 523 cm⁻¹, and are left out of the lines, the total and the shares.", "A separate calculation of its harmonic spectrum, by frozen waves, found no imaginary mode at its own wavevectors."]}, "run_times": {"this_property": ["r²SCAN DFPT Γ-point phonons, permittivity and Born charges with their ground state (8 atoms, 128 k-points, further k-points of its own for the field's response): 43 s on 16 vCPUs (AMD EPYC).", "r²SCAN DFPT Raman tensors and χ⁽²⁾ with their ground state (8 atoms, 4×4×4 k-mesh, 8×8×8 k-mesh for the density and further k-points of its own for the field's response): 3.5 min on 16 vCPUs (AMD EPYC).", "Together these used 67 vCPU-minutes."]}}